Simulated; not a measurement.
{"formula": "YCo3Al2", "space_group": "P6/mmm", "property": "orbital make-up of the electronic states", "method": {"name": "r²SCAN, with Löwdin's projections of the states", "program": "our DFT code", "known_error": "In our tests on 61 crystals, our DFT code and VASP agreed within 0.05 eV on a centre and 1 point on a share nine times in ten, but another choice of orbitals often changes a share by 10 to 60% of itself, and typically moves a centre by 0.1 eV, or by 0.3 for an early metal's d and 0.7 for a metal's p."}, "notes": ["Our DFT code projects the states on free atoms' orbitals, made orthogonal by Löwdin's method, and our own script averages over energy, so counts and shares are approximate.", "A shell's centre is the mean energy of the middle 80% of its filled states, over all its element's atoms, and its marks are the means around their 10% and 90% points. Its count includes its share of the bonds, so a formally empty shell has one too.", "Energies are from the Fermi level, and states are counted down to −12 eV, or −17 for Y 4d and Al 3p. A shell may have gaps between its marks, so its centre is a mean and needn't be a level. Weight in a distant band can pull a mark far out, and the centre too.", "Densities of states are of both spins, and are converged to about 5%, except beside narrow peaks and in dips. Those at the Fermi level are averaged over about 0.1 eV, so beside a steep edge they take in its tail.", "The rest of the states lies in shells that aren't named, such as most elements' outer s, or in no orbital, as between the atoms. Most metals' empty p shells aren't projected on, so their neighbours' counts and shares take in part of that weight.", "The d shell of Y is wide enough to take in part of the neighbours' states, so its weight in the filled states and at the Fermi level can be too high.", "The remaining notes are on the crystal's structure and ground state.", "r²SCAN puts the magnetic metals Cr, Fe and Co too low in energy beside many of their compounds, so one that has been made can seem unstable, most of all where that element is among its competing phases.", "r²SCAN can give a metal moments that are too large, or that the real one lacks, and can choose the wrong order."], "values": {"filled_shells": {"Y 4d": {"electrons_per_atom": 2.2, "centre_eV": -2.58, "lower_mark_eV": -6.0, "upper_mark_eV": -0.5}, "Co 3d": {"electrons_per_atom": 7.9, "centre_eV": -2.3, "lower_mark_eV": -4.0, "upper_mark_eV": -0.8}, "Al 3p": {"electrons_per_atom": 2.4, "centre_eV": -3.4, "lower_mark_eV": -6.6, "upper_mark_eV": -0.8}}, "states_at_the_fermi_level_per_eV_per_atom": 0.53, "mean_states_per_eV_per_atom_in_ranges_from_the_fermi_level": {"−1.5 to 0 eV": 0.87, "−0.3 to 0 eV": 0.65, "0 to 0.3 eV": 0.63, "0 to 1.5 eV": 0.72}, "shares_at_the_fermi_level_percent": {"Co 3d": 61, "Al 3p": 14, "Y 4d": 11, "the rest": 13}, "states_at_the_fermi_level_per_eV_per_atom_of_its_element": {"Y 4d": 0.36, "Co 3d": 0.65, "Al 3p": 0.22}}, "structure": {"cell": {"a": 8.797, "c": 3.998}, "sites": [["Y", "1a", 0, 0, 0], ["Y", "2d", "1/3", "2/3", 0.5], ["Co", "3f", 0.5, 0, 0], ["Co", "6l", 0.1861, 0.3722, 0], ["Al", "6k", 0.3089, 0, 0.5]], "relaxed_in": "r²SCAN", "starting_structure": "a guess, made by putting other elements into another crystal's structure, and relaxing or resizing it with learned potentials"}, "ground_state": {"method": "r²SCAN", "program": "our DFT code", "energy_above_hull_meV_per_atom": 50, "magnetic_order": "antiferromagnetic"}, "notes_on_the_results": {"notes": ["Within 1.5 eV of the Fermi level the density of states, per eV and atom and averaged over about 0.1 eV, is highest (1.20) at −1.00 eV. Within 1.5 eV of the Fermi level it is lowest (0.50) at +1.25 eV."]}, "run_times": {"this_property": ["Our DFT code, r²SCAN single point with density of states (36 atoms, 5×5×5 k-mesh, 9×9×9 k-mesh for the density of states, spin-polarised): 66 s on 16 vCPUs (AMD EPYC)."]}}